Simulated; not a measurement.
{"material": "CoAl(110) on Ta₂O₅(100) (B-type pentoxide structure)", "family": "metal films on ceramics with which they would react", "design": {"metal": "CoAl(110)", "substrate": "Ta2O5(100)"}, "interface": "CoAl(110) on Ta₂O₅(100) (B-type pentoxide structure)", "metal_structure": "caesium chloride", "model": "A clean film on a clean face, at 0 K. It is strained to a common cell with at least six of its atoms to a layer, and never to a smaller one or a multiple of that, even where the two lattices match, so it usually meets the face at many different sites. The work of adhesion is the work to part them, or twice the metal's surface energy if that is less. The contact angle follows from it by the Young–Dupré equation.", "method": "r²SCAN+rVV10 with PAW at 450 eV, in the DFT code. The learned potential PET-MAD searched for the face's reconstruction and the film's placing, and DFT relaxed the lowest that it found, with the ceramic's lower half held and the film's outer layers rigid. There is no dipole correction. Each material's crystal and surface energy, and an insulator's band edges, were calculated once beforehand, and aren't among this design's timed runs.", "check_against_measurements": {"summary": "This method failed its check. On 45 pairs that would react, changes in the work of adhesion were 1.3 J/m² from those of liquid drops, mostly read at second hand, where 0.45 was allowed and predicting none gives 0.94. Under half of the large changes had the right sign. The drops' works were divided by 0.78, for temperature. A real drop lies on the products of its reaction, while this film lies on the unreacted crystal. The angle was not scored, and the height and any barrier are unchecked.", "properties": {}}, "warnings": ["There is no Hubbard U, and no spin unless the metal is a magnet, so electrons that pass to the oxide's cations are poorly described.", "The film is perfectly ordered, and none of its elements is let gather at a face. Its contact angle is only formal."], "work_of_adhesion_J_per_m2": 1.24, "work_to_part_J_per_m2": 1.24, "work_to_part_before_sides_relax_J_per_m2": 2.76, "work_to_part_by_PET_MAD_J_per_m2": 0.8, "given_back_as_sides_relax_J_per_m2": {"film": 0.23, "ceramic": 1.28}, "contact_angle_degrees": 122, "metal_surface_energy_J_per_m2": 2.67, "ceramic_surface_energy_mean_of_both_faces_J_per_m2": 1.26, "first_layer_above_highest_ceramic_atom_angstrom": 1.38, "first_layer_to_nearest_ceramic_atom": {"Al–O": {"least_angstrom": 1.86, "mean_angstrom": 2.32, "film_atoms": 7, "film_atoms_near_the_least": 4, "near_means_within_angstrom": 0.35}, "Al–Ta": {"least_angstrom": 2.96, "mean_angstrom": 3.13, "film_atoms": 7, "film_atoms_near_the_least": 6, "near_means_within_angstrom": 0.35}, "Co–O": {"least_angstrom": 1.93, "mean_angstrom": 2.31, "film_atoms": 7, "film_atoms_near_the_least": 5, "near_means_within_angstrom": 0.35}, "Co–Ta": {"least_angstrom": 2.39, "mean_angstrom": 2.9, "film_atoms": 7, "film_atoms_near_the_least": 1, "near_means_within_angstrom": 0.35}}, "in_the_top_angstrom_of_a_cell_of_the_bare_face": "4 O and 2 Ta", "area_angstrom2": 80.1, "film_principal_strains": [0.064, -0.0419], "angle_as_laid_between_film_shortest_in_plane_bond_and_face_shortest_repeat_degrees": 0.0, "k_mesh": [5, 2, 1], "electron_barrier_with_HSE06_edges_eV": 1.0, "ceramic_HSE06_gap_on_its_mesh_eV": 4.79, "barrier_range_over_the_middle_atoms_eV": 0.87, "barrier_definition": "The bulk's HSE06 conduction edge, lined up on the electrostatic potential at the slab's middle atoms, less the slab's r²SCAN+rVV10 Fermi level. The range is the span of those atoms' line-ups. That span is between single sites of a thin, relaxed slab, and isn't the mean's error. In 173 test designs the innermost atoms alone moved the mean by at most about 0.25 eV.", "bulk_HSE06_and_r2SCAN_edges_seconds_on_16_CPUs": 100, "crystals": ["Ta₂O₅ is indexed in C2/c, with a = 12.782 Å, b = 4.846 Å, c = 5.512 Å, β = 104.2°, as DFT relaxed it. It started from the Crystallography Open Database's entry 1528678, of Nb2O5, which PET-MAD relaxed first.", "CoAl is indexed in Pm-3m, with a = 2.818 Å, as DFT relaxed it. It started from the Materials Project's entry mp-284, which PET-MAD relaxed first."], "structure_relaxed_by_PET_MAD": {"cell_angstrom": [[4.846, 0.0, 0.0], [0.0, 16.537, 0.0], [0.0, 0.0, 30.208]], "elements": ["O", "O", "O", "O", "O", "O", "Ta", "Ta", "Ta", "Ta", "Ta", "Ta", "O", "O", "O", "O", "O", "O", "O", "O", "O", "O", "O", "O", "O", "O", "O", "O", "O", "O", "Ta", "Ta", "Ta", "Ta", "Ta", "Ta", "O", "O", "O", "O", "O", "O", "O", "O", "O", "O", "O", "O", "Ta", "Ta", "Ta", "Ta", "Ta", "Ta", "O", "O", "O", "O", "O", "O", "O", "O", "O", "O", "O", "O", "O", "O", "O", "O", "O", "O", "Ta", "Ta", "Ta", "Ta", "Ta", "Ta", "O", "O", "O", "O", "O", "O", "Al", "Al", "Al", "Al", "Al", "Al", "Al", "Co", "Co", "Co", "Co", "Co", "Co", "Co", "Al", "Al", "Al", "Al", "Al", "Al", "Al", "Co", "Co", "Co", "Co", "Co", "Co", "Co", "Al", "Al", "Al", "Al", "Al", "Al", "Al", "Co", "Co", "Co", "Co", "Co", "Co", "Co", "Al", "Al", "Al", "Al", "Al", "Al", "Al", "Co", "Co", "Co", "Co", "Co", "Co", "Co"], "positions_angstrom": [[0.146, 0.429, 5.5], [0.146, 5.942, 5.5], [0.146, 11.454, 5.5], [4.702, 3.185, 5.5], [4.702, 8.697, 5.5], [4.702, 14.21, 5.5], [1.08, 4.433, 6.303], [1.08, 9.945, 6.303], [1.08, 15.458, 6.303], [3.768, 1.677, 6.302], [3.768, 7.189, 6.302], [3.768, 12.701, 6.302], [2.29, 2.927, 6.341], [2.29, 8.439, 6.341], [2.29, 13.951, 6.341], [2.558, 5.682, 6.339], [2.558, 11.194, 6.339], [2.558, 0.17, 6.339], [0.487, 4.53, 8.094], [0.487, 10.042, 8.094], [0.487, 15.554, 8.094], [4.358, 1.773, 8.094], [4.358, 7.285, 8.094], [4.358, 12.797, 8.094], [2.701, 3.645, 9.439], [2.701, 9.157, 9.439], [2.701, 14.669, 9.439], [2.145, 0.889, 9.439], [2.145, 6.401, 9.439], [2.145, 11.913, 9.439], [3.649, 2.117, 9.828], [3.649, 7.629, 9.828], [3.649, 13.141, 9.828], [1.196, 4.873, 9.827], [1.196, 10.385, 9.827], [1.196, 15.897, 9.827], [4.496, 0.32, 10.637], [4.496, 5.832, 10.637], [4.496, 11.344, 10.637], [0.35, 3.076, 10.637], [0.35, 8.588, 10.637], [0.35, 14.1, 10.637], [2.756, 1.998, 11.822], [2.776, 7.523, 11.782], [2.771, 13.012, 11.741], [2.073, 4.757, 11.824], [2.075, 10.277, 11.754], [2.09, 15.767, 11.744], [3.643, 0.212, 12.529], [3.633, 5.701, 12.537], [3.638, 11.208, 12.5], [1.253, 2.967, 12.704], [1.23, 8.468, 12.55], [1.195, 13.97, 12.463], [4.556, 4.189, 12.978], [4.569, 9.7, 12.965], [4.598, 15.213, 12.963], [0.251, 1.435, 13.005], [0.297, 6.958, 12.996], [0.266, 12.454, 12.966], [1.764, 3.246, 14.496], [1.989, 8.944, 14.291], [2.042, 14.316, 14.188], [2.848, 0.422, 14.292], [2.973, 6.081, 14.351], [2.843, 11.591, 14.252], [0.353, 5.097, 15.867], [0.21, 10.687, 15.791], [0.247, 16.147, 15.764], [4.245, 2.339, 15.826], [4.85, 7.914, 15.854], [4.509, 13.483, 15.702], [0.876, 3.268, 16.322], [1.406, 9.145, 16.073], [1.239, 14.532, 15.825], [3.423, 0.554, 16.069], [3.792, 6.347, 16.014], [3.598, 11.866, 15.921], [1.9, 1.6, 16.675], [2.503, 7.709, 16.801], [2.073, 12.946, 16.752], [2.871, 5.157, 17.34], [2.634, 10.466, 17.081], [2.637, 15.455, 16.852], [4.991, 8.171, 18.748], [6.405, 22.332, 18.621], [3.706, 10.595, 18.676], [5.771, 15.388, 18.831], [7.162, 13.02, 18.61], [4.513, 17.814, 18.798], [7.957, 20.17, 18.654], [6.06, 10.402, 18.713], [7.409, 8.073, 18.738], [4.713, 12.995, 18.792], [6.964, 17.932, 18.627], [3.428, 15.569, 18.659], [5.486, 20.064, 18.82], [4.079, 22.452, 18.834], [6.782, 9.4, 20.706], [3.307, 7.046, 20.749], [5.408, 11.779, 20.681], [7.49, 16.556, 20.685], [4.016, 14.179, 20.692], [6.134, 18.88, 20.75], [4.723, 21.232, 20.762], [4.355, 9.422, 20.711], [5.734, 7.03, 20.731], [7.814, 11.783, 20.68], [5.055, 16.53, 20.757], [6.46, 14.153, 20.723], [3.69, 18.889, 20.757], [7.149, 21.237, 20.738], [5.055, 8.24, 22.715], [6.439, 22.415, 22.715], [3.67, 10.603, 22.715], [5.747, 15.328, 22.715], [7.132, 12.965, 22.715], [4.362, 17.69, 22.715], [7.824, 20.052, 22.715], [6.093, 10.603, 22.715], [7.478, 8.24, 22.715], [4.709, 12.965, 22.715], [6.785, 17.69, 22.715], [3.324, 15.328, 22.715], [5.401, 20.052, 22.715], [4.016, 22.415, 22.715], [6.785, 9.422, 24.708], [3.324, 7.059, 24.708], [5.401, 11.784, 24.708], [7.478, 16.509, 24.708], [4.016, 14.146, 24.708], [6.093, 18.871, 24.708], [4.709, 21.234, 24.708], [4.362, 9.422, 24.708], [5.747, 7.059, 24.708], [7.824, 11.784, 24.708], [5.055, 16.509, 24.708], [6.439, 14.146, 24.708], [3.67, 18.871, 24.708], [7.132, 21.234, 24.708]]}, "structure_relaxed_by_DFT": {"cell_angstrom": [[4.846, 0.0, 0.0], [0.0, 16.537, 0.0], [0.0, 0.0, 30.208]], "elements": ["O", "O", "O", "O", "O", "O", "Ta", "Ta", "Ta", "Ta", "Ta", "Ta", "O", "O", "O", "O", "O", "O", "O", "O", "O", "O", "O", "O", "O", "O", "O", "O", "O", "O", "Ta", "Ta", "Ta", "Ta", "Ta", "Ta", "O", "O", "O", "O", "O", "O", "O", "O", "O", "O", "O", "O", "Ta", "Ta", "Ta", "Ta", "Ta", "Ta", "O", "O", "O", "O", "O", "O", "O", "O", "O", "O", "O", "O", "O", "O", "O", "O", "O", "O", "Ta", "Ta", "Ta", "Ta", "Ta", "Ta", "O", "O", "O", "O", "O", "O", "Al", "Al", "Al", "Al", "Al", "Al", "Al", "Co", "Co", "Co", "Co", "Co", "Co", "Co", "Al", "Al", "Al", "Al", "Al", "Al", "Al", "Co", "Co", "Co", "Co", "Co", "Co", "Co", "Al", "Al", "Al", "Al", "Al", "Al", "Al", "Co", "Co", "Co", "Co", "Co", "Co", "Co", "Al", "Al", "Al", "Al", "Al", "Al", "Al", "Co", "Co", "Co", "Co", "Co", "Co", "Co"], "positions_angstrom": [[0.146, 0.429, 5.5], [0.146, 5.942, 5.5], [0.146, 11.454, 5.5], [4.702, 3.185, 5.5], [4.702, 8.697, 5.5], [4.702, 14.21, 5.5], [1.08, 4.433, 6.303], [1.08, 9.945, 6.303], [1.08, 15.458, 6.303], [3.768, 1.677, 6.302], [3.768, 7.189, 6.302], [3.768, 12.701, 6.302], [2.29, 2.927, 6.341], [2.29, 8.439, 6.341], [2.29, 13.951, 6.341], [2.558, 5.682, 6.339], [2.558, 11.194, 6.339], [2.558, 0.17, 6.339], [0.487, 4.53, 8.094], [0.487, 10.042, 8.094], [0.487, 15.554, 8.094], [4.358, 1.773, 8.094], [4.358, 7.285, 8.094], [4.358, 12.797, 8.094], [2.701, 3.645, 9.439], [2.701, 9.157, 9.439], [2.701, 14.669, 9.439], [2.145, 0.889, 9.439], [2.145, 6.401, 9.439], [2.145, 11.913, 9.439], [3.649, 2.117, 9.828], [3.649, 7.629, 9.828], [3.649, 13.141, 9.828], [1.196, 4.873, 9.827], [1.196, 10.385, 9.827], [1.196, 15.897, 9.827], [4.496, 0.32, 10.637], [4.496, 5.832, 10.637], [4.496, 11.344, 10.637], [0.35, 3.076, 10.637], [0.35, 8.588, 10.637], [0.35, 14.1, 10.637], [2.759, 2.008, 11.782], [2.777, 7.526, 11.749], [2.774, 13.02, 11.728], [2.072, 4.767, 11.794], [2.08, 10.284, 11.73], [2.087, 15.776, 11.716], [3.643, 0.24, 12.53], [3.621, 5.719, 12.56], [3.615, 11.234, 12.555], [1.272, 2.994, 12.716], [1.237, 8.488, 12.549], [1.212, 13.995, 12.488], [4.564, 4.209, 12.965], [4.582, 9.72, 12.952], [4.597, 15.234, 12.939], [0.238, 1.458, 13.003], [0.292, 6.974, 12.98], [0.265, 12.471, 12.941], [1.827, 3.272, 14.45], [2.04, 8.923, 14.24], [2.039, 14.327, 14.188], [2.788, 0.445, 14.238], [2.958, 6.106, 14.33], [2.856, 11.559, 14.294], [0.343, 5.084, 15.812], [0.239, 10.689, 15.722], [0.245, 16.18, 15.701], [4.258, 2.353, 15.864], [4.92, 7.904, 15.912], [4.501, 13.525, 15.532], [0.904, 3.289, 16.386], [1.447, 9.173, 16.028], [1.215, 14.56, 15.841], [3.434, 0.603, 15.994], [3.819, 6.353, 16.003], [3.686, 11.921, 15.972], [1.891, 1.592, 16.635], [2.561, 7.755, 16.755], [2.075, 12.965, 16.692], [2.851, 5.167, 17.284], [2.622, 10.471, 17.077], [2.657, 15.502, 16.805], [4.987, 8.159, 18.689], [6.409, 22.333, 18.578], [3.723, 10.617, 18.634], [5.772, 15.357, 18.767], [7.134, 12.98, 18.538], [4.52, 17.83, 18.766], [7.967, 20.165, 18.638], [6.07, 10.384, 18.634], [7.399, 8.077, 18.689], [4.687, 12.98, 18.714], [6.988, 17.934, 18.58], [3.453, 15.591, 18.566], [5.492, 20.078, 18.749], [4.079, 22.441, 18.767], [6.794, 9.399, 20.646], [3.307, 7.039, 20.682], [5.414, 11.772, 20.611], [7.49, 16.544, 20.617], [4.018, 14.17, 20.622], [6.144, 18.878, 20.685], [4.727, 21.234, 20.701], [4.365, 9.421, 20.644], [5.737, 7.029, 20.669], [7.82, 11.778, 20.623], [5.057, 16.511, 20.689], [6.463, 14.135, 20.648], [3.695, 18.888, 20.707], [7.151, 21.237, 20.676], [5.058, 8.234, 22.654], [6.442, 22.409, 22.654], [3.673, 10.597, 22.654], [5.75, 15.322, 22.654], [7.134, 12.959, 22.654], [4.366, 17.684, 22.654], [7.827, 20.046, 22.654], [6.096, 10.597, 22.654], [7.481, 8.234, 22.654], [4.712, 12.959, 22.654], [6.788, 17.684, 22.654], [3.327, 15.322, 22.654], [5.404, 20.046, 22.654], [4.019, 22.409, 22.654], [6.788, 9.416, 24.647], [3.327, 7.053, 24.647], [5.404, 11.778, 24.647], [7.481, 16.503, 24.647], [4.019, 14.14, 24.647], [6.096, 18.865, 24.647], [4.712, 21.228, 24.647], [4.366, 9.416, 24.647], [5.75, 7.053, 24.647], [7.827, 11.778, 24.647], [5.058, 16.503, 24.647], [6.442, 14.14, 24.647], [3.673, 18.865, 24.647], [7.134, 21.228, 24.647]]}, "notes_on_the_results": {"warnings": ["The ceramic's top, from which the height is taken, is at its highest O, and 0.40 Å above the bare face's. Of the atoms in its outer 1 Å, 2 of 12 O have risen by 0.19 to 0.40 Å, 1 of 6 Ta has risen by 0.31 Å, 9 of 12 O have sunk by 0.13 to 0.51 Å and 2 of 6 Ta have sunk by 0.11 to 0.24 Å. The rest have kept their heights within 0.1 Å.", "By PET-MAD's energies of known phases, these two would react, by 0.21 eV an atom. This is their contact before any new phase has grown."]}, "run_times": ["search of a film's placings with PET-MAD (140 atoms): 133 s on 16 vCPUs (AMD EPYC).", "r²SCAN+rVV10 relaxation of a slab, 5 runs (56 to 140 atoms): 60 to 671 s each on 16 vCPUs (AMD EPYC, Intel Xeon).", "r²SCAN+rVV10 levels of a slab (140 atoms): 286 s on 16 vCPUs (Intel Xeon)."]}